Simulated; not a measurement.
{"formula": "BaAuSF", "space_group": "Cmme", "property": "point defect", "of": {"defect": "Ba on Au's site"}, "method": {"name": "DD-RSH-CAM supercell at one k-point, with the atoms held where r²SCAN left them after a search in PBEsol, and corrected for its size", "program": "VASP 6.6.1, with our DFT code for the band gap and the permittivities, and pydefect 0.10.1 for the correction"}, "notes": ["Charges from +1 to −1 were calculated, in a supercell of 48 atoms whose images lie 9.9 Å apart. There, at one mean-value k-point, away from Γ, VASP relaxed eleven defect structures with PBEsol, and then, with r²SCAN, the best at each charge that the defect held. A relaxation stops, often at its first step in the second functional, once it is predicted to gain under 4 meV more in the first or 8 meV in the second, and that gain is counted. One that runs out of steps may have up to 50 meV left. The size correction (after Kumagai and Oba) uses a static permittivity of 10.0 to 11.9 by axis.", "Only the nearest neighbours are listed, so longer bonds may be left out.", "The remaining notes are on the crystal's structure and ground state.", "In our tests on compounds of Rh, Ir, Pd, Pt or Au with oxygen or a halogen, the gap in r²SCAN was typically 30 to 50% narrower than HSE06's, which may itself be too wide.", "With spin–orbit coupling a gap in r²SCAN is usually too narrow, so it needn't be nearer the real one than the gap without."], "values": {"host_band_gap_eV": 3.14, "stable_charges": [1, 0], "further_charges_may_be_stable": true, "transition_levels": [{"charges": "+1/0", "above_valence_band_eV": 2.51, "below_conduction_band_eV": 0.64}]}, "structure": {"cell": {"a": 6.247, "b": 6.217, "c": 9.185}, "sites": [["Ba", "4g", 0, 0.25, 0.3389], ["Au", "4e", 0.25, 0.25, 0], ["S", "4g", 0, 0.25, 0.8078], ["F", "4b", 0.25, 0, 0.5]], "relaxed_in": "r²SCAN", "starting_structure": "a guess, made by putting other elements into another crystal's structure, and relaxing or resizing it with learned potentials"}, "ground_state": {"method": "r²SCAN", "program": "our DFT code", "energy_above_hull_meV_per_atom": 0, "magnetic_order": "none"}, "notes_on_the_results": {"notes": ["VASP then ran DD-RSH-CAM on four of the defect's structures and on the perfect cell, with the atoms held. Those are the states that were stable in r²SCAN or might become so, and the hybrid hasn't tested any other charge. The valence-band top is the perfect cell's highest level, moved by r²SCAN's step from its k-point to the true top, and the gap of 3.1 eV is DD-RSH-CAM's by our DFT code. These values leave out spin–orbit coupling, which narrows the ground state's gap by 0.19 eV. DD-RSH-CAM's share of exact exchange falls from 100% at short range to 20% at long range, which is the inverse of the crystal's electronic permittivity, and is half way between at 0.4 Å. Where a band edge is made of d levels whose shell isn't full, DD-RSH-CAM's gap can be far too wide: by 1 to 3 eV in the monoxides from MnO to NiO (Liu et al., 2020, J. Phys.: Condens. Matter 32, 015502). In our tests it is 0.7 eV too wide in TiO₂, whose shell is empty, and in LiCoO₂, whose cobalt has no moment, it is 6.5 eV where HSE06 gives 4.2.", "As the Fermi level rises through the gap, the defect's charge goes from +1 to 0. (+1/0) lies 2.51 eV above the valence-band top and 0.64 eV below the conduction-band bottom. No negative state was found to be stable in the gap (but no starting structure put a second electron into the first one's distortion).", "Counting from the valence-band top, the study from r²SCAN's energies, in HSE06's gap of 2.4 eV, has (+1/0) at 1.39 eV. That puts (+1/0) 0.96 eV below HSE06's conduction-band bottom. That study's energy at a charge of 0 isn't plain r²SCAN's, whose self-interaction tends to spread a carrier. The trapped electron's energy is taken from its orbital, as calculated in the same structure without that carrier. Not all of that study's levels are settled.", "At a charge of +1, it has 4 S at 2.88 to 3.31 Å and 3 Au at 3.14 to 3.24 Å, where Au had 2 S at 2.36 Å and 3 Au at 3.12 Å, and lies 0.6 Å off the site. At a charge of 0, with one unpaired electron and 56% of the atoms' spin on one Au and one S, it has 4 S at 2.92 to 3.23 Å and 3 Au at 3.07 to 3.34 Å, where Au had 2 S at 2.36 Å and 3 Au at 3.12 Å, and lies 1.0 Å off the site, and one Au atom has moved 0.9 Å away from the defect's site.", "With self-interaction taken out, the study in r²SCAN traps an electron 0.96 eV from the conduction-band bottom, at a charge of 0. Methods can differ by half an eV or more on such a carrier, even on one structure."], "on_the_method": {"known_error": "This sort of defect wasn't checked systematically, but donors' levels deeper than 0.1 eV were 0.4 eV from measured ones on average, and anion vacancies' 0.2 eV."}}, "run_times": {"this_property": ["Our DFT code, r²SCAN DFPT permittivity and Born charges with their ground state (8 atoms, 72 k-points, further k-points of its own for the field's response): 32 s on 16 vCPUs (AMD EPYC).", "Our DFT code, RPA@r²SCAN dielectric matrix at one q-point with its ground state (8 atoms, 4 k-points, 744 empty bands, 150 eV screening cutoff): 20 s on 16 vCPUs (Intel Xeon).", "Our DFT code, DD-RSH-CAM single point (8 atoms, 75 k-points): 46 s on 16 vCPUs (Intel Xeon).", "Our DFT code, DD-RSH-CAM's screened stand-in single point with band energies (8 atoms, 75 k-points, bands at 2 k-points): 49 s on 16 vCPUs (Intel Xeon).", "Our DFT code, HSE06 single point with band energies (8 atoms, 75 k-points, bands at 2 k-points): 29 s on 16 vCPUs (AMD EPYC).", "Our DFT code, r²SCAN single point with band energies (8 atoms, 128 k-points, bands at 4 k-points): 15 s on 4 vCPUs (Intel Xeon).", "Our DFT code, r²SCAN DFPT Γ-point phonons, permittivity and Born charges with their ground state (8 atoms, 72 k-points, further k-points of its own for the field's response): 55 s on 16 vCPUs (AMD EPYC).", "pydefect, finite-size charge corrections, 23 runs: 2 s each on 4 vCPUs, summing to 46 s.", "Its runs, timed or not, include those on the perfect crystal, and the semilocal search for the defect's structures."]}}